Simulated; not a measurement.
{"formula": "BaGaSnH", "space_group": "P3m1", "property": "self-trapping of a carrier as a small polaron", "of": {"carrier": "hole"}, "method": {"name": "r²SCAN supercell at one k-point, searched from several distortions in PBEsol, with the carrier's self-interaction avoided by taking its energy from an orbital of the distorted, neutral cell and its forces from a run with a twentieth of it", "program": "VASP 6.6.1, with our DFT code for the permittivities", "known_error": "In 34 cases in oxides and halides, of which only three were free holes, it agreed with measurement on whether a carrier traps itself."}, "notes": ["A starting distortion around a single atom was calculated for Sn, Ga and H, and for no other element.", "The values leave out spin–orbit coupling.", "The remaining notes are on the crystal's structure and ground state.", "With spin–orbit coupling a gap in r²SCAN is usually too narrow, so it needn't be nearer the real one than the gap without."], "values": {"trapping_energy_eV": 0.0}, "structure": {"cell": {"a": 4.561, "c": 5.387}, "sites": [["Ba", "1a", 0, 0, 0], ["Ga", "1b", "1/3", "2/3", 0.4172], ["Sn", "1c", "2/3", "1/3", 0.5419], ["H", "1b", "1/3", "2/3", 0.0985]], "relaxed_in": "r²SCAN", "starting_structure": "a calculated one from the Materials Project"}, "ground_state": {"method": "r²SCAN", "program": "our DFT code", "energy_above_hull_meV_per_atom": 0, "magnetic_order": "none"}, "notes_on_the_results": {"notes": ["The supercell has 48 atoms, and its images lie 10.6 Å apart. In that cell, at one mean-value k-point, away from Γ, VASP relaxed three starting distortions with PBEsol, in which none bound the hole, and then the likeliest of them with r²SCAN. In r²SCAN, at that k-point, the undistorted cell's highest filled orbital is 55% on Sn, 21% on Ga, 12% on H and 12% on Ba, counting only what lies within spheres about the atoms.", "No self-trapped hole was found. From the likeliest starting structure it spread too far to count as localised in both functionals, even when the forces that it exerts on the atoms were artificially increased. So the trapping energy is given as 0. A large polaron, wider than the cell, isn't ruled out.", "The remaining notes are on the crystal's structure and ground state.", "At its size, the gap in r²SCAN is typically 20 to 40% too narrow, by our tests, and can be under half the real one."]}, "run_times": {"this_property": ["Our DFT code, r²SCAN single point (4 atoms, 5×5×5 k-mesh): 6 s on 4 vCPUs (Intel Xeon).", "Our DFT code, r²SCAN DFPT Γ-point phonons, permittivity and Born charges with their ground state (4 atoms, 448 k-points, 1,183-point k-mesh for the density and further k-points of its own for the field's response): 34 s on 16 vCPUs (AMD EPYC).", "pydefect, finite-size charge corrections: 3 s on 4 vCPUs (Intel Xeon)."]}}